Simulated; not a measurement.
{"formula": "GdRu2P2", "space_group": "I4/mmm", "property": "surface energy and work function", "of": {"face": "(1 0 3)", "termination": "Ru, with P at 0.34 Å beneath it as cut"}, "method": {"name": "r²SCAN on a slab", "program": "dft", "known_error": "In our r²SCAN tests on four faces of Fe and Ni, work functions were 0.25 to 1.0 eV too low, and Fe's mean surface energy matched measurement; other magnets' are untested."}, "notes": ["The slab was started in the crystal's magnetic order, and no other was tried at the face.", "The surface stress is rough: in our test on one face of a metal, it went from 0.8 to 1.9 N/m with the mesh and the thickness.", "The moments are sizes, for each element's outermost atoms, however deep those lie. Each is within a sphere whose radius is about 0.4 of its atom's shortest bond, so a change in that bond at the face changes the value by that alone.", "The slab is bare and stoichiometric. A learned potential (PET-OMat, with Tb for Gd) chose its cut and starting positions, from which r²SCAN relaxed it. A reconstruction may have been missed, and no other thickness was tried.", "The remaining notes are on the crystal's structure and ground state.", "r²SCAN can choose the wrong magnetic order in a metal."], "structure": {"cell": {"a": 4.037, "c": 9.676}, "sites": [["Gd", "2a", 0, 0, 0], ["Ru", "4d", 0, 0.5, 0.25], ["P", "4e", 0, 0, 0.3724]], "relaxed_in": "r²SCAN", "starting_structure": "a calculated one from the Materials Project", "slab": {"atoms": 50, "thickness_A": 12.6, "surface_cell": {"a": 4.04, "b": 15.5, "gamma": 90.0}}}, "values": {"surface_energy_J_per_m2": 1.46, "work_function_eV": 3.93, "tensile_surface_stress_averaged_over_directions_N_per_m": 1.2, "outer_atoms_move_out_from_slab_middle_A": {"Ru": -0.22}, "moment_within_spheres_of_topmost_atoms_μB": {"Gd": 7.08}, "their_moment_within_spheres_in_the_crystal_μB": {"Gd": 7.07}}, "ground_state": {"method": "r²SCAN", "program": "dft", "energy_above_hull_meV_per_atom": 0, "magnetic_order": "antiferromagnetic"}, "notes_on_the_results": {"notes": ["The cut breaks 19.2 Gd–Ru (3.15 Å), 12.8 Gd–P (3.11 Å), 6.4 Ru–P (2.34 Å), 6.4 Ru–Ru (2.85 Å) and 3.2 P–P (2.47 Å) bonds per nm², for the two new faces together."]}, "run_times": {"this_property": ["The learned potential PET-OMat, first guess at the structure, which DFT may not use (10 atoms): 9 s on 4 vCPUs (AMD EPYC).", "The learned potential PET-OMat, screening and relaxations of candidate slabs, 3 runs (at most 96 atoms): from 38 s (1 face) to 2.3 min (13 faces) on 16 vCPUs (AMD EPYC), summing to 3.7 min.", "r²SCAN relaxation in a fixed cell, 4 runs (spin-polarised, cell with vacuum): from 47 s (20 atoms, 81 k-points, 5 steps) to 3.5 min (50 atoms, 27 k-points, 6 steps) on 16 vCPUs, summing to 8.3 min.", "r²SCAN single point, 8 runs (spin-polarised): from 28 s (10 atoms, 1,372 k-points) to 6.2 min (50 atoms, 56 k-points, cell with vacuum) on 16 vCPUs, summing to 15 min.", "Together these used 7.2 vCPU-hours.", "These runs were for 4 cuts of its faces together."]}}